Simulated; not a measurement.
{"formula": "CuMg9O10", "space_group": "C2/m", "property": "infrared spectrum", "method": {"name": "r²SCAN, from the harmonic vibrations at Γ and the Born charges, with those charges from Berry phases, and with the electronic permittivity in HSE06", "program": "dft", "known_error": "In our tests of r²SCAN on 200 measured infrared and Raman lines of 41 crystals, half of the frequencies were within 1.6% and nine in ten within 7%, soft ones worst, but no intensity was compared with a measurement; none of those tests was on a magnet."}, "notes": ["In our tests HSE06's electronic permittivity was 5% below the measured one in MnO, and 7 to 25% below PBEsol+U's in four oxides.", "By symmetry, the optical modes are 18Ag + 9Bg, seen in Raman spectra alone; and 10Au + 20Bu, seen in infrared spectra alone.", "Only a few kinds of bond are examined in naming a mode's motion, so it may also stretch others.", "The lines are at their harmonic, transverse frequencies, and a negative one is imaginary. Stability away from Γ wasn't calculated. Intensities are areas, averaged over directions and for a mole of the formula as it's written. A relative one has the largest as 100, and is null where symmetry forbids the line. Brackets give the direction of the field that is absorbed. Only the main shares of the kinetic energy are given.", "The remaining notes are on the crystal's structure and ground state.", "r²SCAN can choose the wrong magnetic order, or give one to a crystal that really has none."], "caution": "Some of these results are doubtful; see the notes after them.", "values": {"infrared_active_lines": 30, "strongest_line_cm-1": null, "as_calculated_for_the_unstable_structure": {"strongest_line_cm-1": 384, "its_intensity_km_per_mol": 3580, "total_intensity_km_per_mol": 12038, "highest_polar_longitudinal_frequency_cm-1": 724, "lines": [{"frequency_cm-1": -164, "symmetry": "Bg", "relative_intensity": null, "raman_active": true, "kinetic_energy": "O 84%, Mg 16%", "motion": "stretches Cu–O"}, {"frequency_cm-1": 137, "symmetry": "Au (∥ b)", "relative_intensity": 0, "raman_active": false, "kinetic_energy": "Cu 68%, Mg 20%"}, {"frequency_cm-1": 179, "symmetry": "Bu (⊥ b)", "relative_intensity": 0, "raman_active": false, "kinetic_energy": "Cu 49%, Mg 32%, O 19%"}, {"frequency_cm-1": 196, "symmetry": "Ag", "relative_intensity": null, "raman_active": true, "kinetic_energy": "Mg 69%, O 31%"}, {"frequency_cm-1": 205, "symmetry": "Bu (⊥ b)", "relative_intensity": 0, "raman_active": false, "kinetic_energy": "Cu 75%, Mg 17%"}, {"frequency_cm-1": 209, "symmetry": "Au (∥ b)", "relative_intensity": 0, "raman_active": false, "kinetic_energy": "Mg 62%, O 22%, Cu 16%"}, {"frequency_cm-1": 221, "symmetry": "Bg", "relative_intensity": null, "raman_active": true, "kinetic_energy": "Mg 73%, O 27%"}, {"frequency_cm-1": 255, "symmetry": "Bg", "relative_intensity": null, "raman_active": true, "kinetic_energy": "Mg 79%, O 21%"}, {"frequency_cm-1": 259, "symmetry": "Au (∥ b)", "relative_intensity": 0, "raman_active": false, "kinetic_energy": "Mg 85%, O 15%"}, {"frequency_cm-1": 263, "symmetry": "Bu (⊥ b)", "relative_intensity": 0, "raman_active": false, "kinetic_energy": "Mg 73%, Cu 15%"}, {"frequency_cm-1": 266, "symmetry": "Au (∥ b)", "relative_intensity": 2, "raman_active": false, "kinetic_energy": "Mg 89%"}, {"frequency_cm-1": 272, "symmetry": "Ag", "relative_intensity": null, "raman_active": true, "kinetic_energy": "Mg 78%, O 22%"}, {"frequency_cm-1": 275, "symmetry": "Bg", "relative_intensity": null, "raman_active": true, "kinetic_energy": "Mg 94%"}, {"frequency_cm-1": 276, "symmetry": "Au (∥ b)", "relative_intensity": 0, "raman_active": false, "kinetic_energy": "Mg 86%"}, {"frequency_cm-1": 277, "symmetry": "Ag", "relative_intensity": null, "raman_active": true, "kinetic_energy": "Mg 86%"}, {"frequency_cm-1": 285, "symmetry": "Bu (⊥ b)", "relative_intensity": 1, "raman_active": false, "kinetic_energy": "Mg 92%"}, {"frequency_cm-1": 300, "symmetry": "Bu (⊥ b)", "relative_intensity": 2, "raman_active": false, "kinetic_energy": "Mg 74%, O 17%"}, {"frequency_cm-1": 304, "symmetry": "Ag", "relative_intensity": null, "raman_active": true, "kinetic_energy": "Mg 65%, O 35%"}, {"frequency_cm-1": 305, "symmetry": "Bg", "relative_intensity": null, "raman_active": true, "kinetic_energy": "Mg 73%, O 27%"}, {"frequency_cm-1": 309, "symmetry": "Bu (⊥ b)", "relative_intensity": 0, "raman_active": false, "kinetic_energy": "Mg 68%, O 32%"}, {"frequency_cm-1": 325, "symmetry": "Ag", "relative_intensity": null, "raman_active": true, "kinetic_energy": "Mg 91%"}, {"frequency_cm-1": 353, "symmetry": "Bg", "relative_intensity": null, "raman_active": true, "kinetic_energy": "O 91%", "motion": "stretches Mg–O"}, {"frequency_cm-1": 360, "symmetry": "Au (∥ b)", "relative_intensity": 5, "raman_active": false, "kinetic_energy": "O 72%, Mg 28%", "motion": "stretches Mg–O"}, {"frequency_cm-1": 369, "symmetry": "Ag", "relative_intensity": null, "raman_active": true, "kinetic_energy": "O 89%"}, {"frequency_cm-1": 369, "symmetry": "Au (∥ b)", "relative_intensity": 0, "raman_active": false, "kinetic_energy": "O 97%"}, {"frequency_cm-1": 375, "symmetry": "Bg", "relative_intensity": null, "raman_active": true, "kinetic_energy": "O 82%, Mg 18%", "motion": "stretches Mg–O"}, {"frequency_cm-1": 377, "symmetry": "Bu (⊥ b)", "relative_intensity": 59, "raman_active": false, "kinetic_energy": "Mg 49%, O 46%"}, {"frequency_cm-1": 380, "symmetry": "Bu (⊥ b)", "relative_intensity": 41, "raman_active": false, "kinetic_energy": "O 61%, Mg 32%"}, {"frequency_cm-1": 383, "symmetry": "Bu (⊥ b)", "relative_intensity": 36, "raman_active": false, "kinetic_energy": "Mg 55%, O 43%", "motion": "stretches Mg–O"}, {"frequency_cm-1": 384, "symmetry": "Au (∥ b)", "relative_intensity": 100, "raman_active": false, "kinetic_energy": "O 59%, Mg 41%", "motion": "stretches Mg–O"}, {"frequency_cm-1": 395, "symmetry": "Bg", "relative_intensity": null, "raman_active": true, "kinetic_energy": "O 80%, Mg 20%", "motion": "stretches Mg–O"}, {"frequency_cm-1": 400, "symmetry": "Au (∥ b)", "relative_intensity": 0, "raman_active": false, "kinetic_energy": "O 80%, Mg 20%", "motion": "stretches Mg–O"}, {"frequency_cm-1": 405, "symmetry": "Ag", "relative_intensity": null, "raman_active": true, "kinetic_energy": "Mg 52%, O 48%", "motion": "stretches Mg–O"}, {"frequency_cm-1": 407, "symmetry": "Bu (⊥ b)", "relative_intensity": 5, "raman_active": false, "kinetic_energy": "O 65%, Mg 34%", "motion": "stretches Mg–O"}, {"frequency_cm-1": 413, "symmetry": "Ag", "relative_intensity": null, "raman_active": true, "kinetic_energy": "O 54%, Mg 46%"}, {"frequency_cm-1": 417, "symmetry": "Bu (⊥ b)", "relative_intensity": 4, "raman_active": false, "kinetic_energy": "Mg 54%, O 45%"}, {"frequency_cm-1": 420, "symmetry": "Ag", "relative_intensity": null, "raman_active": true, "kinetic_energy": "O 55%, Mg 45%", "motion": "stretches Mg–O"}, {"frequency_cm-1": 420, "symmetry": "Bg", "relative_intensity": null, "raman_active": true, "kinetic_energy": "O 82%, Mg 18%", "motion": "stretches Mg–O"}, {"frequency_cm-1": 421, "symmetry": "Au (∥ b)", "relative_intensity": 0, "raman_active": false, "kinetic_energy": "O 81%, Mg 19%", "motion": "stretches Mg–O"}, {"frequency_cm-1": 429, "symmetry": "Ag", "relative_intensity": null, "raman_active": true, "kinetic_energy": "O 70%, Mg 30%", "motion": "stretches Mg–O"}, {"frequency_cm-1": 430, "symmetry": "Bu (⊥ b)", "relative_intensity": 1, "raman_active": false, "kinetic_energy": "O 72%, Mg 26%", "motion": "stretches Mg–O"}, {"frequency_cm-1": 438, "symmetry": "Bu (⊥ b)", "relative_intensity": 56, "raman_active": false, "kinetic_energy": "O 65%, Mg 35%", "motion": "stretches Mg–O"}, {"frequency_cm-1": 446, "symmetry": "Bu (⊥ b)", "relative_intensity": 12, "raman_active": false, "kinetic_energy": "Mg 60%, O 40%", "motion": "stretches Mg–O"}, {"frequency_cm-1": 448, "symmetry": "Ag", "relative_intensity": null, "raman_active": true, "kinetic_energy": "O 61%, Mg 39%", "motion": "stretches Mg–O"}, {"frequency_cm-1": 461, "symmetry": "Ag", "relative_intensity": null, "raman_active": true, "kinetic_energy": "O 63%, Mg 37%", "motion": "stretches Mg–O"}, {"frequency_cm-1": 471, "symmetry": "Bu (⊥ b)", "relative_intensity": 4, "raman_active": false, "kinetic_energy": "O 57%, Mg 42%"}, {"frequency_cm-1": 487, "symmetry": "Ag", "relative_intensity": null, "raman_active": true, "kinetic_energy": "Mg 66%, O 34%"}, {"frequency_cm-1": 519, "symmetry": "Bu (⊥ b)", "relative_intensity": 2, "raman_active": false, "kinetic_energy": "Mg 74%, O 24%"}, {"frequency_cm-1": 550, "symmetry": "Bu (⊥ b)", "relative_intensity": 0, "raman_active": false, "kinetic_energy": "O 91%"}, {"frequency_cm-1": 558, "symmetry": "Ag", "relative_intensity": null, "raman_active": true, "kinetic_energy": "O 93%"}, {"frequency_cm-1": 573, "symmetry": "Ag", "relative_intensity": null, "raman_active": true, "kinetic_energy": "O 91%"}, {"frequency_cm-1": 575, "symmetry": "Bu (⊥ b)", "relative_intensity": 0, "raman_active": false, "kinetic_energy": "O 83%, Mg 17%"}, {"frequency_cm-1": 581, "symmetry": "Ag", "relative_intensity": null, "raman_active": true, "kinetic_energy": "O 92%"}, {"frequency_cm-1": 602, "symmetry": "Bu (⊥ b)", "relative_intensity": 0, "raman_active": false, "kinetic_energy": "O 77%, Mg 23%"}, {"frequency_cm-1": 606, "symmetry": "Ag", "relative_intensity": null, "raman_active": true, "kinetic_energy": "O 77%, Mg 23%"}, {"frequency_cm-1": 642, "symmetry": "Bu (⊥ b)", "relative_intensity": 1, "raman_active": false, "kinetic_energy": "O 63%, Mg 36%", "motion": "stretches Mg–O"}, {"frequency_cm-1": 663, "symmetry": "Ag", "relative_intensity": null, "raman_active": true, "kinetic_energy": "O 61%, Mg 39%", "motion": "stretches Mg–O"}]}}, "structure": {"cell": {"a": 12.827, "b": 2.993, "c": 9.899, "beta": 101.32}, "sites": [["Cu", "2a", 0, 0, 0], ["Mg", "2d", 0, 0.5, 0.5], ["Mg", "4i", 0.1009, 0, 0.3022], ["Mg", "4i", 0.1995, 0, 0.6004], ["Mg", "4i", 0.3023, 0, 0.898], ["Mg", "4i", 0.403, 0, 0.2004], ["O", "4i", 0.0498, 0, 0.6493], ["O", "4i", 0.1468, 0, 0.9523], ["O", "4i", 0.2517, 0, 0.2484], ["O", "4i", 0.3491, 0, 0.5487], ["O", "4i", 0.4468, 0, 0.8408]], "relaxed_in": "r²SCAN", "starting_structure": "a calculated one from the Materials Project"}, "ground_state": {"method": "r²SCAN", "program": "dft", "energy_above_hull_meV_per_atom": 29, "magnetic_order": "antiferromagnetic"}, "notes_on_the_results": {"notes": ["No line or strength counts as a value, since the structure is unstable.", "The Born charges, as means over directions and each element's atoms, are 1.81 for Cu, 2.02 for Mg and −2.00 for O. A line's dipole needn't follow from the mean Born charges, since their principal values run from −2.49 to −1.60 for O.", "An imaginary frequency means that in r²SCAN the crystal would distort along that vibration. Moving the atoms along the vibration at 164i cm⁻¹ would lower the space group to P-1.", "The remaining notes are on the crystal's structure and ground state.", "Without a U, the gap in r²SCAN of a compound with moments on an open d shell can be several times too narrow."]}, "run_times": {"this_property": ["r²SCAN finite-difference Γ-point phonons with their ground state (40 atoms, 108 k-points, spin-polarised): 2.6 h on 16 vCPUs (AMD EPYC).", "r²SCAN single point with Berry-phase polarisation, 41 runs (40 atoms, 156 k-points, spin-polarised): 4.8 to 14 min each on 16 vCPUs (AMD EPYC), summing to 6.2 h.", "HSE06 single point (40 atoms, 24 k-points, spin-polarised): 67 s on 16 vCPUs (AMD EPYC).", "HSE06 DFPT permittivity and Born charges with their ground state (40 atoms, 24 k-points, spin-polarised): 34 min on 32 vCPUs (AMD EPYC).", "Together these used 159 vCPU-hours."]}}